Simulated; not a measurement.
{"step": "RuF5* + AlCl3* → AlCl3F* + RuF4*", "face": "RuAl(110)", "about": "Part of a network of reactions for the thermal atomic layer deposition of RuAl on itself. The slab was cut from the crystal at rev-vdW-DF2's lattice (a = 2.993 Å), and is 6.3 Å thick, with its lowest 50% of atoms held and Al and Ru outermost. In rev-vdW-DF2 its surface energy is 42% above that of the lowest face that was tried, (100), at chemical potentials midway between those of the film's equilibria with its two neighbouring solids. In rev-vdW-DF2's tests of this slab with Cl, CO and an adatom, a finer k-mesh than the energies' moved an energy of adsorption by up to 0.007 eV (0.4%), a wider cell (where the site was the same) by 0.01 eV (0.6%), and more held layers by 0.05 eV (2.7%), where the percentages are of those energies' mean size. The clean slab has no moment in rev-vdW-DF2, but r²SCAN+rVV10 has a magnetic state that is 1 meV an atom lower, which isn't used.", "method": "Plane-wave PAW DFT in our DFT code. rev-vdW-DF2 made the structures and vibrations, from starts that learned potentials proposed, and r²SCAN+rVV10, optB88-vdW and RPBE are single points on those structures. optB88-vdW is close kin to rev-vdW-DF2, so their agreement shows little, and RPBE has no dispersion, so it binds large fragments too weakly. A star marks what is adsorbed. Each fragment is alone in its cell on a clean face, where a film that grows is crowded and rough. Energies are electronic, with no zero-point energy unless they say so. The slab is Al56Ru56, with its lowest 56 atoms held, in a cell of 1.77 nm² by 22.5 Å, with a dipole correction. Its k-mesh is 2×2 shifted for structures and 3×3 shifted for energies, which are extrapolated from a Gaussian smearing of 0.2 eV. Each energy had a search for lower electronic states. rev-vdW-DF2's also tested for a magnet, and the other methods have spin only where it found one. Wavenumbers are with the slab held still, so by the reduced mass the stretch of a bond to one of its atoms is too low, by up to about half where that atom is much the lighter. Reactants and products are each at their lowest found, and apart, from runs that aren't among those timed here. For a metal complex that any cycle doses, a whole silane, H2, O2, O3 and N2O, that is only among the forms in which it lands from the gas. Atoms count as bonded within 1.22 times the sum of their covalent radii plus 0.1 Å, and hollows of different stacking aren't told apart.", "search": "The learned potential PET-MAD began 18 scans and 40 guesses with the bonds half made, and refined the lowest, which it also tried at 24 other places. Another learned potential climbed from 32 copies of the lowest tops. DFT tried 1 of the lowest paths, and a lower one may exist. Moves between sites and conformers are taken to be faster than the step. One calculator jumped between all these structures, which is the likely cause of any warning on its trajectory's energy.", "known_errors": ["Against 15 barriers of small molecules on Ru, Rh, Ir and NiAl, derived from measurements (three are those of functionals that match molecular beams, one of them RPBE), the mean absolute error was 0.41 eV (46% of the mean size) in rev-vdW-DF2, 0.50 (55%) in r²SCAN+rVV10, 0.35 (39%) in optB88-vdW and 0.16 (18%) in RPBE. On average rev-vdW-DF2 put the 7 from the gas 0.56 eV (77%) too low, the 5 splittings on the surface 0.29 eV (31%) too low and the 3 recombinations 0.28 eV (22%) too high. In rev-vdW-DF2, 29 differences between them of over 0.2 eV (0.87 on average) were 58% off, and 86% had the right sign. So rev-vdW-DF2 missed our pass mark (0.2 eV and 25%, with differences under 50% off and 85% right in sign). RPBE met it. Trends between faces are barely tested. No measured case had a halogen, a precursor or a large ligand, or was on Mo or a silicide.", "In all 26 whole reactions that were checked against tabulated enthalpies (of metal halides, carbonyls and RuO₄), all four methods put the way from the gaseous precursor to the film too far uphill, by a mean 1.6 to 1.9 eV a molecule (47% to 57% of the mean size). Their spread doesn't show this error, and how it's shared among the steps is unknown.", "A random 162 steps were searched again on PET-MAD alone, about three times as hard and from another seed. In rev-vdW-DF2 its top was over 0.1 eV lower (about 14% of a typical barrier) in 24, and that much higher in 11. Only 10 of the lower ones were converged saddles that lead to the products, and those were at most 0.5 eV lower.", "As a test of the program alone, VASP made r²SCAN+rVV10 single points on the same structures for 1099 steps of smaller fragments without spin. Its barriers differed from our DFT code's by a mean 0.004 eV (0.6% of their mean size), and by at most 0.03."], "outcome": "On the lowest proposed path DFT couldn't converge this step's saddle, so the barrier is only an estimate, which may be too high or too low. The top is no stationary point: DFT relaxed it with its reacting coordinates held where PET-MAD's path was highest, and with springs on any other bond within the adsorbate that was about to part. Its distances from the slab were held too, as a first relaxation slid away from that point or was otherwise unsound. ", "reaction_energy_eV": {"rev-vdW-DF2": -1.27, "r²SCAN+rVV10": -1.19, "optB88-vdW": -1.4, "RPBE": -1.3, "range": "0.21 eV, 16% of their mean size (0.21 eV without RPBE)", "signs": "agree"}, "in_rev-vdW-DF2": {"apart": {"RuF5*": "Ru to 2 Al and 1 Ru; F to 1 Al (×4)", "AlCl3*": "Al to 1 Al and 2 Ru; Cl to 1 Ru (×2)", "AlCl3F*": "Cl to 1 Ru (×2); F to 1 Al", "RuF4*": "Ru to 4 Al and 1 Ru; F to 1 Al (×4)"}, "at_the_top": {"bonds_to_the_slab_Å": {"Ru1–Ru(s)": [2.24], "Ru1–Al(s)": [3.12, 3.16], "F2–Al(s)": [1.84], "F4–Al(s)": [1.83], "F5–Al(s)": [1.82], "F6–Al(s)": [1.82], "Al7–Ru(s)": [2.47, 2.48], "Al7–Al(s)": [2.64, 3.0], "Cl8–Ru(s)": [2.69], "Cl10–Al(s)": [2.46], "Cl10–Ru(s)": [2.58, 2.71]}, "own_bonds_Å": {"Ru1–F2": 2.13, "Ru1–F3": 1.93, "Ru1–F4": 2.08, "Ru1–F5": 2.13, "Ru1–F6": 2.09, "Al7–Cl8": 2.17, "Al7–Cl9": 2.15, "Al7–Cl10": 2.71}, "bader_charge_e": -2.47, "bader_charges_e": {"Ru1": 1.36, "F2": -0.8, "F3": -0.57, "F4": -0.79, "F5": -0.8, "F6": -0.79, "Al7": 2.0, "Cl8": -0.68, "Cl9": -0.71, "Cl10": -0.68}, "work_function_eV": {"clean": 4.91, "with_it": 5.64}, "d_band_centre_of_the_bonded_atoms_when_clean_eV": -0.83, "largest_move_of_a_slab_atom_Å": 0.37, "structure_Å": "Ru1 0.00 0.00 1.92; F2 2.09 -0.45 1.85; F3 0.23 0.16 3.83; F4 -0.36 -2.05 1.88; F5 0.27 2.11 1.97; F6 -2.03 0.50 1.98; Al7 3.97 -2.89 1.91; Cl8 2.20 -3.79 2.75; Cl9 5.27 -1.53 2.96; Cl10 5.46 -5.15 1.99; Al(s) -2.55 0.91 0.28; Al(s) -0.04 -2.58 0.15; Ru(s) 0.11 0.18 -0.31; Al(s) 2.59 -0.90 0.14; Al(s) -0.02 2.84 0.32; Al(s) 4.89 -4.19 -0.20; Ru(s) 5.04 -1.62 0.08; Ru(s) 2.40 -3.51 0.08; Ru(s) 7.33 -5.18 0.03; Ru(s) 5.00 -6.77 0.03"}}, "notes": ["Whatever has over nine atoms other than H is in a wider cell than the rest. Each energy is taken against its own cell's clean slab.", "Past the top further bonds part, to give AlCl2F* + RuF3* + Cl* + F*, so the path doesn't end at the equation's products, and any backward rate follows only from detailed balance."], "notes_on_the_results": {"doubts": ["RuF4* has a moment, but r²SCAN+rVV10 would make the whole slab a magnet. So that method ran without spin, and its energy includes rev-vdW-DF2's change with spin, of -0.00 eV."]}, "run_times": ["a search for a fragment's poses with the learned potential PET-MAD (118 atoms): 1,293 s on 16 vCPUs (AMD EPYC).", "a search for a step's saddles with the learned potential PET-MAD (122 atoms): 2,371 s on 16 vCPUs (AMD EPYC).", "rev-vdW-DF2 search for a saddle and its ends in our DFT code, with the learned potential PET-MAD choosing the steps, 2 runs (122 atoms): 808 to 5,319 s each on 16 vCPUs (AMD EPYC).", "rev-vdW-DF2 relaxation of a slab in our DFT code (112 atoms): 59 s on 16 vCPUs (Intel Xeon).", "rev-vdW-DF2 single point on a slab in our DFT code, with a search for lower electronic states, 3 runs (112 to 122 atoms): 27 to 561 s each on 16 vCPUs (AMD EPYC, Intel Xeon).", "r²SCAN+rVV10 single point on a slab in our DFT code, with a search for lower electronic states, 2 runs (112 to 122 atoms): 372 to 475 s each on 16 vCPUs (Intel Xeon).", "optB88-vdW single point on a slab in our DFT code, with a search for lower electronic states, 2 runs (112 to 122 atoms): 58 to 154 s each on 16 vCPUs (AMD EPYC, Intel Xeon).", "RPBE single point on a slab in our DFT code, with a search for lower electronic states, 2 runs (112 to 122 atoms): 52 to 74 s each on 16 vCPUs (AMD EPYC, Intel Xeon).", "searches for saddles and their ends with a learned potential, and not DFT (122 atoms): 20 s on one shared H100.", "rev-vdW-DF2 relaxation of a held top in our DFT code, with the learned potential PET-MAD choosing the steps (122 atoms): 263 s on 16 vCPUs (Intel Xeon).", "rev-vdW-DF2 force constants of an adsorbate by finite differences in our DFT code, 2 runs (122 atoms): 653 to 865 s each on 16 vCPUs (AMD EPYC)."]}